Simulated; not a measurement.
{"what": "One Xe atom of 4 eV hits bare Pt(111), at 45° from the normal, as an ion from a plasma would", "aimed_at": "point 15 of an evenly scattered sequence, travelling at 88° from the x axis", "series": "Other records change one of the energy, the projectile, the angle, the aim and the surface.", "method": "Born–Oppenheimer dynamics on r²SCAN forces from plane-wave PAW DFT in VASP, at a cutoff of 400 eV, with the PAW files Pt and Xe_GW, the Γ point, Gaussian smearing of 0.2 eV and no dipole correction. Our script moved the atoms by velocity Verlet, with a varying time step. The slab was relaxed in r²SCAN, to forces of 0.02 eV/Å, and starts at rest, with no thermal or zero-point motion. The Xe arrives as a neutral atom with 4 eV far from the surface, and stands for an ion that has been neutralised on its way in. The atoms at the slab's back are on weak springs, with friction and a mass of at least 16 daltons, so that they take up the shock as a deep solid would. Atoms over 5.5 Å to the side of the first contact have a weaker friction, which takes up what would have spread sideways, unless the projectile has touched them or they're off their sites. Spin-polarised states are tried as atoms come loose, but only for H and for those with two or more unpaired electrons when free, and not always for fast ones, which can be taken out from 1 Å beyond a bond's length. If a trial's state is lower, and the atom or group that gains the moment is loose, that gets the difference back as motion, having been pulled back by too high a state. Otherwise the difference is lost. Whatever comes clear of the slab is taken out of the cell, and its energy is corrected for the rest of its way by calculating it and the slab apart. The run ends 60 fs after the last atom had 1 eV or was on its way out, or at a limit of time or steps. It goes on for up to 510 fs after the hardest collision while a halogen, or a projectile heavier than He, is driven in and most of the energy is potential, since it may then rebound. If a bond has changed, an atom other than H is over 2 Å from its place, or the slab has gained or lost an atom, it's then relaxed with its back held, which is a sudden quench.", "surface": "The slab was cut from the bulk crystal, with 5 atomic layers. The lowest 2 are held at the bulk's places. For this impact it was repeated sideways, to 2.33 times the area. The cell is Pt₁₄₀, over 187 Å², and 9.0 Å thick. Here only 28 atoms count as its back, and the rest are free.", "known_errors": "This is one trajectory, and no yield or mean. The first collision changes smoothly with the aim and the energy, but what leaves and what damage stays can change wholly with a shift of a few tenths of an Å, as a real surface's vibrations would bring. The surface is undamaged, where one under a plasma is soon disordered. The electrons stay in their ground state, so an ion's neutralisation energy and any heating of the electrons are left out. The usual cells' sizes and frictions were tested with the learned potential NEP89 and a ZBL repulsion, on 780 impacts of Ar at 25 to 75 eV on 13 surfaces, against cells of about 800 to 1,500 atoms, which for the amorphous ones were wider but no deeper. The projectile's fate was the same in 97%, and the energy that it kept differed by a mean 0.4% of the impact's. Where either cell lost an atom off its top, both lost as many in about 70%. The counts of broken bonds differed by 28% of their mean. In r²SCAN this method passed our check against measured scattering and trapping of noble gases on Pt and W, which doesn't test damage or sputtering. For Xe of 4 to 14 eV on Pt(111), the 89 of 96 trajectories that left at the measured angles lost a mean 47% of their energy, against 53% measured at 800 K (Rettner, Barker and Bethune, Phys. Rev. Lett. 67, 2183 (1991), read off a later replot). Their mean error was 11% of the loss, and 34% of its larger changes, of which 94% had the right sign. That met the mark that we had set beforehand. Of He atoms of 8, 15 and 25 eV on W(100), in a narrower cell of 64 atoms with the c(2×2) reconstruction, 0 of 32, 4 of 32, 9 of 32 weren't reflected, which a thin slab and a short run overstate, against 1%, 6%, 20% measured (van Gorkum and Kornelsen, Radiat. Eff. 52, 25 (1980)). That met the mark that we had set beforehand.", "depths": "Depths count down from the host's top, which is the highest atom of its own elements in the slab at rest, outside any loose molecule, and are negative above that. Bonds are judged by distance.", "first_atoms_near_the_line_of_flight_in_r²SCAN": [{"atom": "Pt", "depth_Å": 0.0, "off_the_line_by_Å": 0.92, "bonded_to": "9 Pt", "its_shortest_bond_Å": 2.77, "Bader_charge_e": -0.05}, {"atom": "Pt", "depth_Å": 0.0, "off_the_line_by_Å": 1.05, "bonded_to": "9 Pt", "its_shortest_bond_Å": 2.77, "Bader_charge_e": -0.05}, {"atom": "Pt", "depth_Å": 2.33, "off_the_line_by_Å": 1.75, "bonded_to": "12 Pt", "its_shortest_bond_Å": 2.77, "Bader_charge_e": 0.04}, {"atom": "Pt", "depth_Å": 2.33, "off_the_line_by_Å": 1.73, "bonded_to": "12 Pt", "its_shortest_bond_Å": 2.77, "Bader_charge_e": 0.04}], "outcome_in_r²SCAN": "The Xe is reflected, and keeps 2.15 eV (53.8% of its energy). Nothing else leaves within 436 fs. No bond is left broken or new.", "the_trajectory_in_r²SCAN": {"fs": 436, "steps": 78, "the_projectile's_greatest_depth_Å": -2.06, "its_closest_approaches_Å": {"Pt": 2.24}, "what_came_clear": [{"what": "Xe", "through": "the top", "clear_after_fs": 376, "kinetic_energy_far_away_eV": 2.15, "degrees_from_the_normal": 46, "turned_by_degrees": 89, "cost_of_the_rest_of_its_way_when_taken_out_eV": 0.03}], "greatest_kinetic_energy_of_one_of_the_slab's_atoms_eV": {"Pt": {"in_the_trajectory": 0.98, "from_a_head-on_collision_of_two_free_atoms": 3.85}}, "where_the_energy_is_at_the_end_eV": {"the_motion_of_all_that_left": 2.15, "the_motion_of_all_that_stayed": 0.67, "potential_energy": 0.79, "taken_up_by_friction": 0.36, "lost_by_the_total's_error": 0.02}, "some_steps": {"columns": ["fs", "the projectile's depth, Å", "its kinetic energy, eV", "its nearest atom, Å", "the slab's kinetic energy, eV", "the potential energy, eV"], "rows": [[1.3, -4.42, 4.05, "Pt 4.44", 0.0, -0.05], [27.2, -3.97, 4.08, "Pt 3.98", 0.0, -0.09], [53.7, -3.51, 4.11, "Pt 3.55", 0.0, -0.12], [80.2, -3.04, 4.05, "Pt 3.20", 0.0, -0.06], [107.2, -2.58, 3.72, "Pt 2.92", 0.01, 0.26], [136.1, -2.18, 2.66, "Pt 2.37", 0.1, 1.22], [154.1, -2.06, 1.5, "Pt 2.24", 0.55, 1.95], [178.1, -2.17, 1.72, "Pt 2.49", 1.13, 1.12], [214.1, -2.56, 2.15, "Pt 3.09", 0.63, 1.2], [250.1, -3.02, 2.27, "Pt 3.56", 0.64, 1.05], [322.1, -3.96, 2.23, "Pt 4.22", 0.88, 0.78], [358.1, -4.42, 2.2, "Pt 4.60", 0.96, 0.67], [400.1, null, null, null, 0.79, 0.79]]}}, "the_hardest_collision": {"about": "The step with the greatest force on the projectile, before anything had left. Its potential energy counts from the slab at rest and the projectile far away, and is a single point in each method on r²SCAN's structures. ", "fs": 154.1, "depth_Å": -2.06, "nearest_atom": "Pt", "distance_Å": 2.24, "r²SCAN_force_eV_per_Å": 8.4, "the_projectile's_kinetic_energy_eV": 1.5, "potential_energy_eV": {"r²SCAN": 1.95, "r²SCAN+rVV10": 1.63, "PBEsol": 1.5, "RPBE": 2.71}, "the_methods'_spread": "1.21 eV, which is 30% of the impact's energy"}, "starting_structure": {"about": "36 atoms at and beneath the first contact, relaxed in r²SCAN. All places are in Cartesian Å, with x and y from the aim, and z from the host's top. The line of flight crosses x = y = 0 at z = 2.00.", "cell": [[14.422, 2.776, 0.0], [-9.615, 11.102, 0.0], [0.0, 0.0, 23.0]], "atoms": ["Pt 0.16 -2.07 0.00", "Pt -2.25 -0.68 0.00", "Pt 2.56 -3.46 0.00", "Pt 0.16 -4.84 0.00", "Pt -2.24 2.09 0.00", "Pt 2.56 2.09 0.00", "Pt -4.65 0.71 0.00", "Pt 4.96 0.71 0.00", "Pt 2.56 -6.23 0.00", "Pt 0.16 0.71 0.00", "Pt 2.56 -0.68 0.00", "Pt -2.25 -3.46 0.00", "Pt 0.16 3.48 0.00", "Pt -4.65 -2.07 0.00", "Pt 4.97 -2.07 0.00", "Pt -2.25 -6.23 0.00", "Pt -0.64 -0.68 -2.33", "Pt 1.76 -2.07 -2.33", "Pt -0.64 -3.46 -2.33", "Pt 1.76 0.71 -2.33", "Pt -3.04 -2.07 -2.33", "Pt -0.64 2.10 -2.33", "Pt -3.05 0.71 -2.33", "Pt 1.76 -4.84 -2.33", "Pt 4.17 -0.68 -2.33", "Pt -3.05 -4.84 -2.33", "Pt 4.17 -3.45 -2.33", "Pt 1.76 3.48 -2.33", "Pt -0.64 -6.23 -2.33", "Pt 4.17 2.10 -2.33", "Pt 0.96 -0.68 -4.62", "Pt -1.44 -2.07 -4.62", "Pt -1.44 0.71 -4.62", "Pt 0.96 -3.45 -4.62", "Pt 0.96 2.10 -4.62", "Pt 3.36 -2.06 -4.62"]}, "run_times": ["r²SCAN relaxation in VASP (140 atoms): 4,048 s on 32 vCPUs (AMD EPYC).", "single points of a free atom or molecule in VASP, in several spin states (r²SCAN) (1 atoms): 139 s on 16 vCPUs (AMD EPYC).", "a leg of a r²SCAN trajectory in VASP, 2 runs (141 atoms): 1,897 to 12,169 s each on 32 vCPUs (AMD EPYC, Intel Xeon).", "single points in VASP (r²SCAN, r²SCAN+rVV10, PBEsol, RPBE), 2 runs (140 to 141 atoms): 1,139 to 1,181 s each on 32 vCPUs (AMD EPYC, Intel Xeon).", "single points of a free atom or molecule in VASP, in several spin states (r²SCAN, r²SCAN+rVV10, PBEsol, RPBE) (1 atoms): 111 s on 16 vCPUs (AMD EPYC).", "r²SCAN single point in VASP, with Bader's charges by critic2 (140 atoms): 1,088 s on 32 vCPUs (Intel Xeon)."]}